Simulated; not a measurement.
{"formula": "LaZrNi2As2", "space_group": "P-3m1", "property": "Bader charges", "method": {"name": "r²SCAN, with Bader's analysis of the density", "program": "our DFT code", "known_error": "In our tests on over 100 crystals, our DFT code's and VASP's mean charges of an element differed by 0.01 e in the median, and by about 0.3 e at most, in perchlorates, where our DFT code's match a calculation with all the electrons."}, "notes": ["A Bader charge is not an oxidation state: in a salt it's usually smaller, and in an alloy it also counts how the atoms share the space.", "Our own script averages the atoms' charges, and gives any maximum of the density on a bond between two like atoms of a non-metal or metalloid to those atoms.", "Electrons between the atoms, as in an electride, count as an atom's unless the density has a maximum there."], "values": {"mean_charges_e": {"La": 1.5, "Zr": 1.68, "Ni": -0.51, "As": -1.08}, "mean_basin_volumes_Å3": {"La": 21.8, "Zr": 14.1, "Ni": 15.2, "As": 21.5}}, "structure": {"cell": {"a": 3.993, "c": 7.918}, "sites": [["La", "1a", 0, 0, 0], ["Zr", "1b", 0, 0, 0.5], ["Ni", "2d", "1/3", "2/3", 0.2939], ["As", "2d", "1/3", "2/3", 0.7324]], "relaxed_in": "r²SCAN", "starting_structure": "a calculated one from the Alexandria database"}, "ground_state": {"method": "r²SCAN", "program": "our DFT code", "energy_above_hull_meV_per_atom": 50, "magnetic_order": "none"}, "run_times": {"this_property": ["Our DFT code, r²SCAN single point with Bader charges (6 atoms, 1,029 k-points): 27 s on 4 vCPUs (Intel Xeon)."]}}